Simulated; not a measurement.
{"formula": "V3O2Te4", "space_group": "C2/m", "property": "a calculation that gave no result", "of": {"calculation": "magnetocrystalline anisotropy", "settings": {"functional": "r2SCAN", "self-consistent": false}}, "method": {"name": "magnetocrystalline anisotropy, for the crystal as relaxed in r²SCAN+rVV10", "program": "dft"}, "notes": ["The remaining notes are on the crystal's structure and ground state.", "r²SCAN+rVV10 can give a metal moments that are too large, or that the real one lacks, and can choose the wrong order.", "r²SCAN's large moments on V made several metals' volumes over 5% too large in our tests."], "caution": "The crystal's structure or ground state is in some doubt; see the notes after the results.", "structure": {"cell": {"a": 14.081, "b": 3.189, "c": 10.703, "beta": 117.67}, "sites": [["V", "2a", 0, 0, 0], ["V", "4i", 0.3022, 0, 0.6319], ["O", "4i", 0.2731, 0, 0.4232], ["Te", "4i", 0.0087, 0, 0.2711], ["Te", "4i", 0.3206, 0, 0.8987]], "relaxed_in": "r²SCAN+rVV10", "starting_structure": "a calculated one, made by putting other elements into a structure from the Materials Project or the Crystallography Open Database and relaxing it with the learned potential PET-OMat"}, "ground_state": {"method": "r²SCAN+rVV10", "program": "dft", "energy_above_hull_meV_per_atom": 201, "magnetic_order": "ferromagnetic", "kind_of_order_is_decided_in_this_method": false}, "notes_on_the_results": {"notes": ["The anisotropy is not settled, since the spins' response to spin–orbit coupling comes out unstable. An unstable response may be the method's fault, or the calculated collinear order may be no minimum.", "The remaining notes are on the crystal's structure and ground state.", "The crystal's relaxation moved far from the starting structure.", "The magnetic order is undecided, since the lowest states are too close to rank with confidence."]}, "run_times": {"this_calculation": ["r²SCAN single point with force-theorem magnetic anisotropy, stopped by an error, 3 runs (9 atoms, 180 k-points, spin-polarised): 36 s to 1.8 min each on 16 vCPUs (AMD EPYC), summing to 3.2 min."]}}